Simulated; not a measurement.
{"formula": "NiRh4ZnGa2", "space_group": "P4/mmm", "property": "magnetocrystalline anisotropy and orbital moments", "method": {"name": "r²SCAN with spin–orbit coupling, in the projected form, by second variation, summed by tetrahedra", "program": "dft", "known_error": "On 20 ferromagnetic metals in our tests, given their measured structures and orders, it had the measured easy direction for 16 and the anisotropy constant within a factor of two for 10, but another order can reverse its sign. r²SCAN has no unique form for spins that can tilt. On 60 random magnets with small cells, in the DFT code but with smearing, older PAW data and coarser k-meshes, the spin–orbit part in its multicollinear form, which we trust less, differed from the projected form's by a median of 21%, and had the other sign for 6. In the projected form, second variation came within 10% of self-consistent runs for 56 of the 58 of those that had both."}, "notes": ["The anisotropy is for 0 K, and includes the dipolar energy. We haven't tested the orbital moments against measurements.", "The remaining notes are on the crystal's structure and ground state.", "r²SCAN can give a metal moments that are too large, or that the real one lacks, and can choose the wrong order."], "structure": {"cell": {"a": 4.207, "c": 5.949}, "sites": [["Ni", "1a", 0, 0, 0], ["Rh", "4i", 0, 0.5, 0.2466], ["Zn", "1d", 0.5, 0.5, 0.5], ["Ga", "1b", 0, 0, 0.5], ["Ga", "1c", 0.5, 0.5, 0]], "relaxed_in": "r²SCAN", "starting_structure": "a calculated one from the Open Quantum Materials Database"}, "values": {"anisotropy_constant_MJ_per_m3": -0.12, "anisotropy_energy_meV_per_magnetic_atom": -0.08, "easy_plane_at_right_angles_to": "c", "direction_is_clear_of_the_k_point_error": true, "field_that_turns_it_out_of_the_plane_T": 1.2, "spin_magnetisation_T": 0.26, "orbital_moments_μB": {"spins along c": {"Ni": 0.085, "Rh": 0.016}, "spins along a": {"Ni": 0.093, "Rh": 0.014}}}, "ground_state": {"method": "r²SCAN", "program": "dft", "energy_above_hull_meV_per_atom": 2, "magnetic_order": "ferromagnetic"}, "notes_on_the_results": {"notes": ["Spin–orbit coupling is added to the collinear state by second variation. In r²SCAN the spin moments within atomic spheres are Ni 1.17, Rh 0.33 μB. The magnetic atoms are taken to be those of Ni.", "The spins lie in the plane at right angles to c. Along c they cost 0.080 meV per magnetic atom more, so K = −0.121 MJ/m³, to within about 0.041 from the k-points and how they are summed.", "In meV per magnetic atom, the energy along a less that along c is made of −0.0250 from spin–orbit coupling in second variation with smearing, −0.0533 from removing the smearing and −0.0015 from the dipolar fields between the atoms (without a sample's shape). Half the change in each element's spin–orbit energy is Ni +0.0184, Rh −0.0321, Zn −0.0036, Ga +0.0031. That splits what two elements cause together equally between them, and would add up to the first part if second order were exact. Here the shares add up to −0.0141, which is far from it, so they are at best a rough guide to which element causes the anisotropy.", "Orbital moments are means over a site's atoms, projected on orthogonalised (Löwdin) atomic orbitals, in second variation, and positive where parallel to the atom's spin.", "As a magnet it has no easy axis, and so no magnetic hardness.", "The dipolar part is summed over the spin density of the run without spin–orbit coupling. It leaves out each atom's field on itself, taking an atom to be all the points that lie nearest to it.", "In its projected form, r²SCAN sees the spin density only along the direction that is being tested, so a tilt of the spins away from that direction has no exchange field.", "By the DFT code's own check, second variation's spin–orbit part may be off even in sign, through terms of higher order in the coupling or too coarse a k-mesh.", "The finest k-mesh has 4,536 points. The directions' energies are summed on it by tetrahedra, which have no smearing but converge more slowly with the k-mesh. The density, the spin and orbital moments and the elements' shares have a Gaussian smearing of 0.1 eV. The PAW data and the cutoff, of 528 eV, are the defaults of the DFT code."]}, "run_times": {"this_property": ["r²SCAN single point (8 atoms, 567 k-points, spin-polarised): 19 s on 4 vCPUs (Intel Xeon).", "NumPy and SciPy, dipolar sum over the spin density: 3 s on 4 vCPUs (Intel Xeon).", "r²SCAN single point with force-theorem magnetic anisotropy, continued from the converged state (8 atoms, 567 k-points, 4,536-point k-mesh for the non-self-consistent bands, spin-polarised): 2.8 min on 4 vCPUs (Intel Xeon).", "Together these used 13 vCPU-minutes."]}}